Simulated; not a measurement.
{"formula": "CuCoFeF6", "space_group": "P4_2nm", "property": "relaxed structure and formation energy", "method": {"name": "r²SCAN+U (U = 2.3 eV on Co and 2.5 eV on Fe)", "program": "dft", "known_error": "On oxides and halides with a U in our tests, it missed measured formation enthalpies by 0.03 eV per atom and volumes by 1% on average. Its competing phases and elements may have used any of our builds. Put on one zero, their energies agreed within 0.13 meV per atom in nine of ten, but about one magnetic run in fifty ended in another state."}, "notes": ["A learned potential took the relaxation's first steps, and DFT finished it. No distortion of lower symmetry was looked for, except any that an order of spins or orbitals brings, so the crystal may be unstable against one.", "The hull is built from a list of measured and predicted phases of these elements, in the same method. Most of those were relaxed by a learned potential and then loosely by DFT, which in a few left the potential's cell as it was.", "The energies of the metals with a U, and of O₂, F₂ and Cl₂, each have a shift that is fitted to measured formation enthalpies.", "In our tests on fluorides of Cr and Co, the method favoured the metal's higher valence by about 0.2 eV per metal atom, which bears on the energy above the hull.", "A label such as F1 counts that element's sites, in the structure's order.", "The formation energy is relative to fcc Cu, Co's fitted energy, Fe's fitted energy and F₂'s fitted energy.", "Our list of phases has no other structure of this formula, so none was compared.", "r²SCAN+U can choose the wrong magnetic order, or give one to a crystal that really has none."], "caution": "Some of these results are doubtful; see the notes after them.", "structure": {"cell": {"a": 4.631, "c": 9.775}, "sites": [["Cu", "2a", 0, 0, 0], ["Co", "2a", 0, 0, 0.3337], ["Fe", "2a", 0, 0, 0.6667], ["F", "4c", 0.1983, 0.1983, 0.1699], ["F", "4c", 0.2036, 0.2036, 0.4985], ["F", "4c", 0.1984, 0.1984, 0.8316]], "relaxed_in": "r²SCAN+U (U = 2.3 eV on Co and 2.5 eV on Fe)", "before_relaxation": {"source": "a calculated one from the Alexandria database", "space_group": "P4_2nm", "cell": {"a": 4.722, "c": 9.804}, "sites": [["Cu", "2a", 0, 0, 0], ["Co", "2a", 0, 0, 0.3341], ["Fe", "2a", 0, 0, 0.6672], ["F", "4c", 0.1989, 0.1989, 0.1712], ["F", "4c", 0.1986, 0.1986, 0.5003], ["F", "4c", 0.1992, 0.1992, 0.8302]]}}, "values": {"formation_energy_eV_per_atom": -2.241, "energy_above_hull_meV_per_atom": 27, "band_gap_eV": 0.3, "gap_is_direct": false, "least_direct_gap_eV": 0.34, "density_g_per_cm3": 4.63, "volume_Å3_per_atom": 11.65, "magnetic_order": "ferrimagnetic", "kind_of_order_is_decided_in_this_method": false, "net_moment_μB_per_formula_unit": 2.0, "dimensions_of_bonding": 3, "is_polar": true, "nearest_neighbours_Å": {"Cu–F": 1.94, "Co–F": 1.98, "Fe–F": 1.98}, "neighbours": {"Cu": "6 F (2 at 1.94, 2 at 2.10 and 2 at 2.11 Å) [CuF₆ octahedron, angles 76 to 104°]", "Co": "6 F (2 at 1.98, 2 at 2.06 and 2 at 2.09 Å) [CoF₆ octahedron, angles 78 to 101°]", "Fe": "6 F (2 at 1.98, 2 at 2.07 and 2 at 2.12 Å) [FeF₆ octahedron, angles 78 to 102°]", "F1": "1 Fe at 1.98 Å, 1 Co at 2.06 Å and 1 Cu at 2.11 Å", "F2": "1 Cu at 1.94 Å, 1 Co at 2.09 Å and 1 Fe at 2.12 Å", "F3": "1 Co at 1.98 Å, 1 Fe at 2.07 Å and 1 Cu at 2.10 Å"}, "shortest_distances_of_other_pairs_Å": {"Co–Fe": 3.26, "Cu–Fe": 3.26, "Cu–Co": 3.26}, "lowest_mixture_of_other_formulas": [{"formula": "FeF3", "space_group": "R-3c", "share_of_atoms": 0.444, "formation_energy_eV_per_atom": -2.638, "structure_is_from": "the Materials Project"}, {"formula": "CoF2", "space_group": "P4_2/mnm", "share_of_atoms": 0.333, "formation_energy_eV_per_atom": -2.363, "structure_is_from": "the Materials Project"}, {"formula": "CuF2", "space_group": "P2_1/c", "share_of_atoms": 0.167, "formation_energy_eV_per_atom": -1.847, "structure_is_from": "the Materials Project"}, {"formula": "Cu", "share_of_atoms": 0.056}], "energy_above_that_mixture_meV_per_atom": 27}, "notes_on_the_results": {"notes": ["Through its 6 F, Cu shares edges with 1 Co and 1 Fe, and corners with 4 Co and 4 Fe. Through its 6 F, Co shares edges with 1 Cu and 1 Fe, and corners with 4 Cu and 4 Fe. Through its 6 F, Fe shares edges with 1 Cu and 1 Co, and corners with 4 Cu and 4 Co.", "The magnetic order is undecided, since the lowest states are too close to rank with confidence.", "Occupations of the d shells' natural orbitals, out of 1 for each spin, with U = 2.3 eV on Co and 2.5 eV on Fe: Co, majority 1.00 × 3, 0.99 × 2 and minority 1.00 × 2, 0.10, 0.08, 0.03; Fe, majority 1.00 × 4, 0.99 and minority 0.86, 0.11, 0.07, 0.04, 0.03.", "The electrons with a U may settle in several states, and this is the lowest that a search found in this cell.", "The band gap is indirect, from a point near k = (0.5, 0.22, 0.5) to A. Both edges of the gap belong to the minority spin. The least direct gap within one spin lies at a point near k = (0.46, 0.38, 0.5). Here k is in the reciprocal axes of the conventional cell.", "The crystal has moments on Cu, which has no U, and in our tests on such compounds so narrow a gap in r²SCAN+U was typically a seventh of HSE06's."]}, "run_times": {"relaxation_and_ground_state": ["The learned potential PET-OMat, first guess at the structure, which DFT may not use (18 atoms): 15 s on 4 vCPUs (Intel Xeon).", "r²SCAN+U single point, 23 runs (18 atoms): from 12 s (32 k-points, spin-polarised, light settings) to 49 s (200 k-points, spin-polarised) on 4 vCPUs (AMD EPYC), summing to 12 min.", "r²SCAN+U single point, 18 runs (spin-polarised): from 14 s (36 atoms, 75 k-points, light settings) to 33 s (36 atoms, 64 k-points, light settings) on 16 vCPUs (AMD EPYC), summing to 7.4 min.", "r²SCAN+U search for the lowest filling of the orbitals, 2 runs (18 atoms, spin-polarised, light settings): 17 s (16 k-points) and 1.7 min (18 k-points) on 4 vCPUs (AMD EPYC).", "r²SCAN+U relaxation, 2 runs (18 atoms, 100 k-points, spin-polarised): 15 s (6 steps) and 18 s (5 steps) on 16 vCPUs (AMD EPYC).", "r²SCAN+U single point with band energies, 2 runs (18 atoms, 200 k-points, spin-polarised): 12 s (bands at 20 k-points) and 29 s (bands at 67 k-points) on 16 vCPUs (AMD EPYC).", "Together these used 3.2 vCPU-hours."]}}